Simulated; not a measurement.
{"formula": "ZrNi2Ir", "space_group": "Pmmn", "property": "Bader charges", "method": {"name": "r²SCAN, with Bader's analysis of the density", "program": "our DFT code", "known_error": "In our tests on over 100 crystals, our DFT code's and VASP's mean charges of an element differed by 0.01 e in the median, and by about 0.3 e at most, in perchlorates, where our DFT code's match a calculation with all the electrons."}, "notes": ["A Bader charge is not an oxidation state: in a salt it's usually smaller, and in an alloy it also counts how the atoms share the space.", "Our own script averages the atoms' charges, and gives any maximum of the density on a bond between two like atoms of a non-metal or metalloid to those atoms.", "Electrons between the atoms, as in an electride, count as an atom's unless the density has a maximum there.", "The values leave out spin–orbit coupling."], "caution": "The crystal's structure or ground state is in some doubt; see the notes after the results.", "structure": {"origin_choice": 2, "cell": {"a": 4.288, "b": 5.43, "c": 4.808}, "sites": [["Zr", "2a", 0.25, 0.25, 0.1509], ["Ni", "4e", 0.25, 0.0111, 0.6492], ["Ir", "2b", 0.25, 0.75, 0.2084]], "relaxed_in": "r²SCAN", "starting_structure": "a calculated one from the Alexandria database"}, "values": {"mean_charges_e": {"Zr": 1.71, "Ni": -0.26, "Ir": -1.2}, "mean_basin_volumes_Å3": {"Zr": 12.0, "Ni": 12.2, "Ir": 19.5}}, "ground_state": {"method": "r²SCAN", "program": "our DFT code", "energy_above_hull_meV_per_atom": 39, "magnetic_order": "ferromagnetic"}, "notes_on_the_results": {"notes": ["The remaining notes are on the crystal's structure and ground state.", "DFT often gives a metal weak moments that the real one lacks, so this one's may not be real."]}, "run_times": {"this_property": ["Our DFT code, r²SCAN single point with Bader charges (8 atoms, 784 k-points, spin-polarised): 46 s on 16 vCPUs (Intel Xeon)."]}}